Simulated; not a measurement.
{"property": "migration barrier of a dopant or an impurity", "host": "SiGe", "host_structure": "ordered zinc-blende", "guest": "Sb", "defect": "interstitial Sb", "charge": 1, "unpaired_electrons": 0, "choice_of_charge": "A rough first look in r²SCAN tried the charges +3, +1, 0 and −1. This one was taken as the lowest of those over part of the gap. It needn't be the stable one at a given Fermi level.", "definition": "The highest point of the lowest path that was found on which the guest can travel without end in at least one direction, counted from the defect's lowest form (a form is a relaxed local minimum), at a fixed charge and spin. As for diffusion in equilibrium, the path needn't pass through that form, though a guest that starts there has to get out of it first. The guest may take a host atom's site while that atom stays beside it (within 3.3 Å for the lowest form, unless the path has a lower one, and about 4.7 Å on the way, or 0.3 Å more in the larger cell). It leaves out the energy to form the defect, and any trapping at others.", "method": "Plane-wave PAW DFT in our DFT code, on the host's r²SCAN lattice, with the supercell fixed and all atoms free. Forms were relaxed from many starts and joined by climbing-image elastic bands, in r²SCAN at 420 eV, in 64 sites with 2×2×2 k-points. The search then went on from its low forms and hops in 216 sites with one mean-value k-point. In all it took 268 relaxations and 200 bands in r²SCAN. r²SCAN's barrier is from single points on the deciding structures, at 520 eV with 2×2×2 k-points. HSE06's adds to each of those the change from r²SCAN to HSE06 in the 64-site cell, where both relaxed the forms and the bands. HSE06 had no search of its own. The barrier has no spin polarisation. Single points at 420 eV, with the searches' k-points, then tested the lowest form and the highest saddle against r²SCAN's triplet and, if that lay under 2.5 eV above, against a start with opposite spins. Warnings about magnetism can come from those. A charged cell has a uniform background, and no correction, which would nearly cancel in a barrier. There is no zero-point, thermal, spin–orbit or added dispersion term.", "known_errors": "Against measured barriers of interstitials, r²SCAN missed 13 in covalent semiconductors, mostly silicon, by 0.11 eV on average (at worst 0.75 too low); 5 of H, Li and He in TiO₂, SnO₂ and In₂O₃ by 0.42 eV on average (at worst 1.15 too low); and 10 loosely measured ones, most in nitrides, by 0.43 eV on average (at worst 1.15 too low). HSE06 did about as well. None was of a halogen or in HfO₂, ZrO₂ or Al₂O₃, and a measured barrier can include trapping or be along a harder direction. The search can miss a lower form or path. A second one, with other random starts and twice the effort, moved 3 of 97 barriers by over 0.1 eV. VASP, on the same structures, came within 0.02 eV of 18 r²SCAN barriers of closed-shell defects in hosts with a gap, on average, and 0.11 at worst.", "doubts": ["Some of these results are doubtful; see the notes after them."], "migration_barrier_eV": {"r2SCAN": 0.99, "HSE06": 1.07}, "r2SCAN_barrier_is_for_travel": "in all three dimensions", "directions": {"about": "These are r²SCAN's as relaxed, and those by extent count from form A. Directions and planes are in the conventional cell, and stand for their equivalents, which together may span more dimensions than one path does. All but the lowest had a lighter search, and so are upper bounds.", "r2SCAN_barriers_by_extent_of_travel_eV": {"in all three dimensions": 1.01}}, "path": {"about": "Structures and energies here are r²SCAN's as relaxed, before the final single points, and energies count from form A. A letter stands for all of a form's copies by symmetry, and a hop may be taken either way. Up to five of the lowest forms are listed, with those on the path. Other atoms than those named may lie well off their sites. A hop's end can differ from its form's energy, since with few k-points the copies do, and since nearly alike structures count as one form.", "forms": {"A": {"r2SCAN_energy_eV": 0.0, "is": "Sb between the sites, with a displaced Ge atom 2.6 Å from it, and a host atom on another element's site. Nearest to the guest are 1 Si at 2.51 Å, 3 Ge at 2.65 to 2.73 Å and 3 Si at 2.97 to 3.13 Å."}, "B": {"r2SCAN_energy_eV": 0.07, "is": "Sb between the sites, with a displaced Ge atom 2.7 Å from it, and a host atom on another element's site. Nearest to the guest are 3 Ge at 2.56 to 2.71 Å, 1 Si at 2.65 Å and 3 Si at 3.00 to 3.11 Å."}, "C": {"r2SCAN_energy_eV": 0.11, "is": "Sb on a site of Ge, with a displaced Ge atom 2.6 Å from it. Nearest to the guest are 3 Si at 2.55 to 2.59 Å and 1 Ge at 2.62 Å."}, "D": {"r2SCAN_energy_eV": 0.11, "is": "Sb on a site of Ge, with a displaced Ge atom 4.0 Å from it. Nearest to the guest are 4 Si at 2.56 to 2.58 Å."}, "E": {"r2SCAN_energy_eV": 0.15, "is": "Sb on a site of Si, with a displaced Ge atom 3.0 Å from it, and a host atom on another element's site. Nearest to the guest are 1 Si at 2.59 Å, 3 Ge at 2.62 to 2.64 Å and 1 Ge at 2.99 Å."}, "F": {"r2SCAN_energy_eV": 0.23, "is": "Sb on a site of Ge, with a displaced Si atom 3.0 Å from it, and a host atom on another element's site. Nearest to the guest are 3 Si at 2.58 Å, 1 Ge at 2.69 Å and 1 Si at 3.04 Å."}, "G": {"r2SCAN_energy_eV": 0.27, "is": "Sb on a site of Si, with a displaced Ge atom 2.6 Å from it, and a host atom on another element's site. Nearest to the guest are 1 Si at 2.54 Å and 3 Ge at 2.61 to 2.65 Å."}, "H": {"r2SCAN_energy_eV": 0.54, "is": "Sb on a site of Ge, with a displaced Ge atom 2.8 Å from it. Nearest to the guest are 4 Si at 2.56 to 2.70 Å and 1 Ge at 2.75 Å."}, "I": {"r2SCAN_energy_eV": 0.56, "is": "Sb on a site of Si, with a displaced Si atom 2.7 Å from it. Nearest to the guest are 4 Ge at 2.60 to 2.72 Å and 1 Si at 2.69 Å."}, "J": {"r2SCAN_energy_eV": 0.57, "is": "Sb on a site of Si, with a displaced Ge atom 2.7 Å from it, and a host atom on another element's site. Nearest to the guest are 4 Ge at 2.60 to 2.78 Å and 1 Si at 2.70 Å."}, "K": {"r2SCAN_energy_eV": 0.6, "is": "Sb on a site of Si, with a displaced Ge atom 2.7 Å from it, and a host atom on another element's site. Nearest to the guest are 1 Si at 2.55 Å and 4 Ge at 2.62 to 2.79 Å."}, "L": {"r2SCAN_energy_eV": 0.72, "is": "Sb on a site of Ge, with a displaced Si atom 2.7 Å from it, and a host atom on another element's site. Nearest to the guest are 4 Si at 2.54 to 2.68 Å and 1 Ge at 2.73 Å."}, "M": {"r2SCAN_energy_eV": 0.77, "is": "Sb between the sites, with a displaced Si atom 2.6 Å from it, and a host atom on another element's site. Nearest to the guest are 1 Ge at 2.54 Å, 3 Si at 2.58 to 2.67 Å and 3 Ge at 3.01 to 3.17 Å."}, "N": {"r2SCAN_energy_eV": 0.82, "is": "Sb between the sites, with a displaced Si atom 2.6 Å from it, and a host atom on another element's site. Nearest to the guest are 3 Si at 2.50 to 2.64 Å, 1 Ge at 2.70 Å and 1 Ge at 3.03 Å."}, "O": {"r2SCAN_energy_eV": 0.85, "is": "Sb on a site of Si, with a displaced Si atom 2.6 Å from it. Nearest to the guest are 4 Ge at 2.61 to 2.76 Å and 1 Si at 2.64 Å."}, "P": {"r2SCAN_energy_eV": 0.94, "is": "Sb between the sites, with a displaced Si atom 2.4 Å from it, and a host atom on another element's site. Nearest to the guest are 2 Si at 2.42 to 2.50 Å and 1 Ge at 2.58 Å."}}, "hops": [{"hop": 1, "between": ["G", "A"], "largest_moves": "Ge by 1.9 Å, Ge by 1.2 Å and Sb by 1.1 Å", "r2SCAN_energies_along_it_eV": [0.27, 0.5, 0.59, 0.7, 0.7, 0.29, 0.0]}, {"hop": 2, "between": ["K", "G"], "largest_moves": "Ge by 1.1 Å and Ge by 1.0 Å", "r2SCAN_energies_along_it_eV": [0.6, 0.65, 0.7, 0.6, 0.41, 0.27]}, {"hop": 3, "between": ["B", "K"], "largest_moves": "Ge by 1.5 Å and Sb by 1.2 Å", "r2SCAN_energies_along_it_eV": [0.07, 0.16, 0.43, 0.66, 0.76, 0.68, 0.6]}, {"hop": 4, "between": ["J", "B"], "largest_moves": "Ge by 1.5 Å and Sb by 1.2 Å", "r2SCAN_energies_along_it_eV": [0.56, 0.62, 0.73, 0.54, 0.15, 0.02]}, {"hop": 5, "between": ["O", "J"], "largest_moves": "Si by 1.3 Å and Ge by 1.1 Å", "r2SCAN_energies_along_it_eV": [0.85, 0.82, 0.83, 0.77, 0.57]}, {"hop": 6, "between": ["O", "I"], "largest_moves": "Ge by 1.5 Å and Si by 1.2 Å", "r2SCAN_energies_along_it_eV": [0.85, 0.99, 0.88, 0.77, 0.56, 0.57]}, {"hop": 7, "between": ["A", "M"], "largest_moves": "Sb by 1.6 Å, Ge by 1.2 Å and Si by 1.2 Å", "r2SCAN_energies_along_it_eV": [0.0, 0.42, 0.98, 0.93, 0.87, 0.85]}, {"hop": 8, "between": ["M", "P"], "largest_moves": "Si by 1.3 Å", "r2SCAN_energies_along_it_eV": [0.85, 0.88, 0.95, 1.0, 0.94], "is_the_highest": true}, {"hop": 9, "between": ["N", "P"], "largest_moves": "Si by 1.2 Å", "r2SCAN_energies_along_it_eV": [0.76, 0.83, 0.91, 1.0, 0.99]}, {"hop": 10, "between": ["L", "N"], "largest_moves": "Sb by 1.2 Å and Si by 1.1 Å", "r2SCAN_energies_along_it_eV": [0.72, 0.86, 0.95, 1.01, 0.94, 0.82, 0.76]}, {"hop": 11, "between": ["D", "L"], "largest_moves": "Si by 1.5 Å and Ge by 1.3 Å", "r2SCAN_energies_along_it_eV": [0.11, 0.41, 0.66, 0.8, 0.74, 0.74]}, {"hop": 12, "between": ["H", "D"], "largest_moves": "Ge by 2.4 Å", "r2SCAN_energies_along_it_eV": [0.54, 0.75, 0.89, 0.8, 0.66, 0.39, 0.11]}, {"hop": 13, "between": ["C", "H"], "largest_moves": "Si by 2.3 Å", "r2SCAN_energies_along_it_eV": [0.16, 0.31, 0.6, 0.82, 0.69, 0.62, 0.54]}, {"hop": 14, "between": ["C", "C"], "largest_moves": "Ge by 1.4 Å, Si by 1.3 Å and Si by 1.3 Å", "r2SCAN_energies_along_it_eV": [0.16, 0.34, 0.69, 0.93, 0.61, 0.32, 0.17]}], "a_sequence_of_hops_that_repeats": [1, 2, 3, 4, 5, 6, 6, 5, 4, 3, 2, 1, 7, 8, 9, 10, 11, 12, 13, 14, 13, 12, 11, 10, 9, 8, 7], "at_the_highest_saddle": "Nearest to the guest are 2 Si at 2.40 to 2.58 Å, 1 Ge at 2.53 Å and 1 Ge at 2.88 Å."}, "r2SCAN_as_relaxed_by_sites_in_the_supercell_eV": {"64": 1.11, "216": 1.0, "64, for the larger cell's form and saddle": 1.07}, "structures": {"about": "The cells are the host's r²SCAN ones. The atoms are those within 4.5 Å of the guest, in Å from it, as r²SCAN relaxed them. The saddle needn't lie beside the lowest form.", "space_group": "F-43m (216)", "conventional_cell_ang": [[5.545, 0.0, 0.0], [0.0, 5.545, 0.0], [0.0, 0.0, 5.545]], "supercell_ang": [[0.0, 0.0, 16.635], [16.635, 0.0, 0.0], [0.0, 16.635, 0.0]], "lowest_form": ["Sb 0.00 0.00 0.00", "Si 2.26 -0.77 -0.77", "Ge -0.23 1.87 1.87", "Ge -0.96 -0.79 2.42", "Ge -0.97 2.42 -0.79", "Si 0.69 -2.04 -2.05", "Si -2.23 -2.03 0.79", "Si -2.24 0.80 -2.04", "Ge -0.75 -3.36 -0.59", "Ge -0.75 -0.58 -3.36", "Ge -3.58 -0.56 -0.57", "Ge 2.11 2.36 2.36", "Si 3.44 0.83 -1.99", "Si 3.45 -1.99 0.82", "Si 0.67 -2.00 3.65", "Si 0.67 3.65 -2.00", "Si -2.18 0.91 3.65", "Si -2.18 3.66 0.89", "Ge 2.01 -3.35 2.19", "Ge 2.01 2.19 -3.36"], "highest_saddle": ["Sb 0.00 0.00 0.00", "Si 2.14 0.24 -1.07", "Ge -0.62 2.28 0.91", "Si -0.27 -1.06 -2.33", "Ge -1.78 0.45 2.22", "Ge -1.64 -2.45 -0.85", "Si -2.95 -0.97 0.60", "Si 2.95 -1.14 0.58", "Ge 1.27 -2.31 1.92", "Si -0.15 -0.93 3.36", "Si -0.14 -3.72 0.56", "Ge -1.72 3.40 -0.89", "Ge -1.56 0.47 -3.63", "Ge 1.28 3.30 2.03", "Si -2.95 1.83 -2.21", "Si 2.84 1.96 -2.36", "Ge -4.31 0.44 -0.80", "Ge 1.33 -2.35 -3.59"]}, "notes_on_the_results": {"doubts": ["In r²SCAN a form with the displaced host atom further from the guest, or the host further rearranged, lies up to 0.2 eV below the lowest compact form. It isn't the zero here, so the barrier may be too low by that much, or the defect may break up before it travels.", "In r²SCAN the search met a form with two or more host atoms on other elements' sites, 1.3 eV under the path's top. It doesn't follow such forms, and a path through them could be lower."]}, "warnings_in_any_run_including_those_set_aside": {"cutoff_below_recommended": "The cutoff of 420 eV is below the recommended 500 eV.", "neb_end_point": "The first end point has a residual force of 0.0792 eV/Å, so the barrier from this end point is underestimated.", "barrier_in_doubt": "The path is highest at an end point, so it has no barrier, to the accuracy of force_tolerance.", "lost_moment": "An atom or the cell lost its initial magnetic moment."}, "run_times": ["a first look at one charge, with several r²SCAN relaxations side by side, in our DFT code (65 atoms): 553 s on 16 vCPUs (AMD EPYC).", "a stretch of the search, which is many r²SCAN relaxations and elastic bands, in our DFT code, 18 runs (65 to 217 atoms): 2,840 to 7,986 s each on 16 vCPUs (AMD EPYC).", "r²SCAN single point, in our DFT code, 2 runs (65 atoms): 50 to 52 s each on 16 vCPUs (AMD EPYC).", "r²SCAN single point, at the higher cutoff and on the finer mesh, in our DFT code, 8 runs (217 atoms): 278 to 342 s each on 16 vCPUs (AMD EPYC).", "relaxations in r²SCAN and then in HSE06, in our DFT code, 3 runs (65 atoms): 185 to 223 s each on 16 vCPUs (AMD EPYC).", "elastic bands in r²SCAN and then in HSE06, with their ends' relaxations, in our DFT code, 5 runs (65 atoms): 865 to 1,461 s each on 16 vCPUs (AMD EPYC).", "HSE06 single point, in our DFT code (65 atoms): 141 s on 16 vCPUs (AMD EPYC).", "r²SCAN single points that test a closed shell against spin-polarised states, in our DFT code (217 atoms): 668 s on 16 vCPUs (AMD EPYC).", "r²SCAN and HSE06 single points that test a closed shell against spin-polarised states, in our DFT code, 2 runs (65 atoms): 938 to 1,040 s each on 16 vCPUs (AMD EPYC)."]}